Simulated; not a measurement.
{"material": "amorphous SiO₂/largely crystalline HfO₂ with an oxide layer of 50% Rb and 50% Ta", "family": "dipole layers between amorphous silica and largely crystalline hafnia", "design": {"dopant": "Rb", "codopant": "Ta", "share": 50}, "added_cations_1e14_per_cm2": {"Rb": 3.63, "Ta": 3.63}, "method": "Learned potentials made this structure. NEP89 quenched the two films, and PET-MAD relaxed them, and then, with every mass set to 25 u, melted the middle of the stack at 5000 K, held it at 3200 K for 4.5 ps, cooled it to 1400 K in 9 ps and then to 100 K, and relaxed it. r²SCAN at 500 eV (PAW, Γ point, dipole correction) then relaxed it for up to 12 steps, towards 0.12 eV/Å. Atoms tagged 0 stayed where the potentials put them, and those tagged 2 moved as one body. The undoped stacks' and crystalline oxides' values were calculated beforehand in the DFT code, with the same PAW files. A threshold shift is the vacuum step of a blank, which is the same stack with a layer of HfO₂, less this stack's.", "check_against_measurements": "This method missed its check: for six elements, differences between mean shifts were 0.32 V off, where 0.25 was allowed and predicting no change gives 0.44. That supports a large change's direction, and not its size. The other quantities are unchecked. No measured shift was compared for Rb.", "limits": "There is no silicon channel, gate metal or fixed charge, and the layer was put at the interface by hand. The potentials have no explicit long-range electrostatics. PET-MAD's energies favour large dipoles more than r²SCAN's do, so it probably exaggerates differences between layers. The slab's free faces can set its gap. The melt's height is fixed by an assumed volume for each oxide, which the added thickness mostly repeats.", "note": "This is one small glass. Its step scatters from glass to glass by 0.6 to 1.2 V, depending on the layer, so only the mean of many is a prediction. A state's shares are as the DFT code divides it among the atoms, and another division would give other shares.", "zero_of_the_shifts": "The blank only adds HfO₂ to HfO₂, which should shift nothing, yet its vacuum step lies 0.26 ± 0.05 V from that of the stack with no layer, for an unknown cause. So the zero of these shifts is unsure by about that much, and those from the blank were mostly more negative than the measured ones.", "threshold_shift_of_all_cells_V": {"mean": -1.18, "standard_error": 0.084, "cells": 128, "mean_from_the_stack_with_no_layer": -0.916}, "r2SCAN": {"vacuum_step_hafnia_less_silica_eV": 0.224, "slab_gap_eV": 3.757, "highest_filled_state_shares": {"O": 0.96, "Si": 0.0, "Hf": 0.04, "Ta": 0.0, "Rb": 0.0}, "lowest_empty_state_shares": {"O": 0.45, "Si": 0.07, "Hf": 0.02, "Ta": 0.44, "Rb": 0.02}, "threshold_shift_V": -1.725, "largest_force_left_eV_per_angstrom": 0.105, "dopants": {"Rb": {"effective_coordination_number": 5.65, "oxygen_bond_angstrom": 2.936, "share_of_its_oxygens_on_Si": 0.67, "share_of_its_oxygens_on_Hf": 0.38}, "Ta": {"effective_coordination_number": 5.34, "oxygen_bond_angstrom": 1.953, "share_of_its_oxygens_on_Si": 0.33, "share_of_its_oxygens_on_Hf": 0.62}}, "Si_O_Si_bridges": 43, "oxygens_on_one_Si": 10, "O_O_bonds": 0}, "structure_from_the_learned_potentials": {"cell_angstrom": [10.5, 10.5, 30.0], "elements": "O Si O O O O Si O O O Si O O O Si O O Si O Si O Si O O O Si O Si Si O Si Si O O O O Si O O O O O Si O O O O O Si Si Si Si O O O O O O O O Si O O Si Si Si O O Si O Si O O Hf O Hf Hf Hf Hf O Hf O Hf Hf O O Hf O Hf O Hf O Hf O O Hf O O O Hf O Hf O O O O O O O O O O Hf O O O O O O O O O O O Hf Hf Hf O Hf O O Hf O O O O Hf O Hf O Hf O O O Ta Rb O O O Rb O O O Ta O O O Ta Rb O O Ta Rb O", "tags": "01010000100110100100010101110100001000111101111011010101101111101001001111221122122112121211222211111221222112212122211112221221111212111222212111111111111111111111", "positions_angstrom": [[2.121, 7.28, 5.434], [6.625, 8.682, 10.142], [10.264, 1.556, 8.168], [5.727, 3.554, 13.407], [2.691, 8.242, 7.923], [8.355, 8.876, 6.988], [4.831, 10.38, 6.317], [0.05, 10.174, 6.208], [5.31, 2.157, 11.215], [6.27, 8.581, 8.556], [0.687, 0.964, 6.945], [1.871, 7.032, 12.709], [1.094, 2.536, 10.365], [10.127, 7.461, 5.805], [1.576, 7.891, 11.444], [0.096, 8.623, 8.22], [5.405, 4.219, 6.583], [6.101, 5.848, 10.165], [1.073, 3.748, 7.773], [0.381, 2.865, 8.928], [3.674, 9.359, 5.739], [8.637, 4.324, 10.56], [3.021, 3.514, 5.91], [8.164, 8.572, 10.64], [0.8, 4.905, 5.45], [6.552, 4.474, 14.491], [7.621, 5.242, 13.56], [6.056, 3.458, 11.814], [0.868, 6.426, 6.017], [5.42, 4.836, 11.234], [1.425, 3.586, 6.198], [3.498, 0.993, 8.54], [4.831, 1.484, 5.843], [4.603, 10.494, 7.91], [6.059, 10.075, 10.738], [6.742, 6.724, 6.826], [9.913, 8.779, 6.758], [4.023, 2.496, 8.142], [3.321, 0.782, 10.098], [5.563, 5.575, 15.207], [8.918, 9.622, 13.02], [9.598, 4.851, 11.742], [6.857, 8.356, 7.07], [5.871, 7.351, 10.744], [0.186, 8.734, 11.376], [9.536, 3.711, 9.391], [7.683, 5.528, 9.986], [1.055, 6.288, 7.636], [5.892, 6.247, 16.69], [9.168, 5.572, 13.149], [1.317, 7.613, 8.526], [9.193, 8.51, 11.91], [0.813, 2.128, 5.795], [2.792, 8.961, 11.187], [2.126, 0.716, 7.687], [1.685, 0.674, 12.14], [1.088, 3.0, 13.067], [6.137, 9.443, 6.074], [7.58, 3.313, 11.293], [1.524, 7.061, 10.021], [2.966, 0.015, 11.471], [6.752, 0.964, 12.954], [2.804, 7.195, 16.781], [5.452, 5.758, 7.197], [5.632, 0.684, 11.826], [3.242, 7.932, 6.405], [4.287, 6.706, 6.59], [4.244, 0.164, 12.495], [4.372, 2.923, 6.599], [5.309, 5.519, 8.803], [0.695, 1.944, 11.902], [9.11, 7.143, 12.772], [6.44, 3.764, 18.857], [9.066, 6.974, 18.272], [2.562, 3.39, 22.546], [4.313, 4.804, 23.031], [6.149, 5.71, 19.79], [9.48, 3.781, 20.463], [4.312, 10.051, 23.045], [6.067, 5.916, 22.751], [6.23, 9.161, 20.084], [9.561, 3.386, 22.549], [0.812, 4.802, 23.031], [1.544, 8.044, 20.418], [2.571, 1.081, 18.013], [2.562, 0.664, 22.749], [9.548, 0.466, 20.264], [4.311, 8.677, 24.517], [3.797, 0.434, 19.455], [7.808, 3.429, 24.504], [6.165, 2.614, 20.473], [9.069, 4.807, 18.821], [9.563, 2.135, 24.133], [2.562, 8.638, 22.561], [4.309, 3.432, 24.502], [0.813, 10.05, 23.045], [0.82, 4.629, 20.934], [5.827, 0.862, 19.693], [2.496, 6.306, 19.33], [1.801, 5.553, 17.362], [4.82, 9.501, 18.366], [7.814, 4.802, 23.035], [0.812, 6.236, 24.562], [7.928, 9.947, 20.95], [4.313, 0.993, 24.562], [6.059, 3.392, 22.547], [6.06, 8.639, 22.562], [1.984, 3.742, 18.42], [7.6, 4.682, 20.972], [0.813, 0.992, 24.563], [0.815, 3.43, 24.502], [0.072, 6.254, 17.158], [2.563, 7.383, 24.141], [4.538, 4.813, 20.844], [7.818, 6.236, 24.565], [9.562, 0.659, 22.754], [6.064, 0.664, 22.751], [2.556, 8.95, 19.05], [10.044, 3.435, 16.749], [10.102, 0.259, 18.237], [0.717, 9.97, 20.898], [9.564, 5.914, 22.747], [9.56, 8.635, 22.56], [4.312, 6.237, 24.561], [8.058, 3.656, 17.378], [7.811, 10.049, 23.047], [6.063, 2.14, 24.132], [7.411, 7.271, 19.6], [2.705, 4.088, 20.285], [9.241, 2.475, 14.323], [1.166, 1.785, 15.745], [2.563, 2.14, 24.131], [4.362, 9.817, 21.009], [2.561, 5.916, 22.746], [4.947, 7.424, 19.905], [8.189, 2.105, 20.543], [0.887, 1.986, 17.789], [7.813, 0.991, 24.567], [9.564, 7.382, 24.141], [0.813, 8.677, 24.517], [6.064, 7.385, 24.142], [7.414, 5.865, 17.117], [7.808, 8.676, 24.518], [8.022, 1.719, 17.566], [8.494, 10.338, 17.194], [2.571, 4.74, 11.422], [7.014, 3.519, 15.667], [7.354, 9.721, 18.439], [5.414, 7.777, 16.678], [4.141, 2.358, 15.979], [3.856, 2.386, 20.21], [10.134, 5.144, 14.325], [4.929, 5.755, 17.955], [0.472, 3.385, 14.959], [8.264, 0.146, 15.295], [9.689, 1.405, 12.001], [0.124, 2.216, 19.78], [3.984, 7.757, 18.21], [0.463, 8.007, 15.017], [1.931, 4.438, 15.646], [9.09, 8.506, 16.967], [8.543, 0.924, 13.581], [4.252, 7.805, 13.942], [10.351, 7.603, 19.659]]}, "structure_after_r2SCAN": {"cell_angstrom": [10.5, 10.5, 30.0], "elements": "O Si O O O O Si O O O Si O O O Si O O Si O Si O Si O O O Si O Si Si O Si Si O O O O Si O O O O O Si O O O O O Si Si Si Si O O O O O O O O Si O O Si Si Si O O Si O Si O O Hf O Hf Hf Hf Hf O Hf O Hf Hf O O Hf O Hf O Hf O Hf O O Hf O O O Hf O Hf O O O O O O O O O O Hf O O O O O O O O O O O Hf Hf Hf O Hf O O Hf O O O O Hf O Hf O Hf O O O Ta Rb O O O Rb O O O Ta O O O Ta Rb O O Ta Rb O", "tags": "01010000100110100100010101110100001000111101111011010101101111101001001111221122122112121211222211111221222112212122211112221221111212111222212111111111111111111111", "positions_angstrom": [[2.121, 7.28, 5.434], [6.647, 8.699, 10.134], [10.264, 1.556, 8.168], [5.746, 3.604, 13.385], [2.691, 8.242, 7.923], [8.355, 8.876, 6.988], [4.831, 10.38, 6.317], [0.05, 10.174, 6.208], [5.324, 2.182, 11.188], [6.27, 8.581, 8.556], [0.687, 0.964, 6.945], [1.859, 7.05, 12.695], [1.154, 2.559, 10.325], [10.127, 7.461, 5.805], [1.592, 7.916, 11.431], [0.096, 8.623, 8.22], [5.405, 4.219, 6.583], [6.121, 5.865, 10.153], [1.073, 3.748, 7.773], [0.381, 2.865, 8.928], [3.674, 9.359, 5.739], [8.649, 4.344, 10.534], [3.021, 3.514, 5.91], [8.204, 8.588, 10.557], [0.8, 4.905, 5.45], [6.613, 4.534, 14.43], [7.671, 5.266, 13.458], [6.076, 3.478, 11.799], [0.868, 6.426, 6.017], [5.447, 4.853, 11.215], [1.425, 3.586, 6.198], [3.498, 0.993, 8.54], [4.831, 1.484, 5.843], [4.603, 10.494, 7.91], [6.098, 10.098, 10.731], [6.742, 6.724, 6.826], [9.913, 8.779, 6.758], [4.023, 2.496, 8.142], [3.344, 0.778, 10.093], [5.659, 5.662, 15.137], [8.901, 9.701, 12.908], [9.636, 4.912, 11.668], [6.857, 8.356, 7.07], [5.905, 7.365, 10.739], [0.223, 8.786, 11.324], [9.534, 3.7, 9.37], [7.694, 5.536, 9.935], [1.055, 6.288, 7.636], [6.08, 6.362, 16.587], [9.212, 5.635, 13.076], [1.317, 7.613, 8.526], [9.22, 8.566, 11.841], [0.813, 2.128, 5.795], [2.819, 8.976, 11.197], [2.126, 0.716, 7.687], [1.739, 0.713, 12.146], [1.164, 3.077, 12.98], [6.137, 9.443, 6.074], [7.602, 3.336, 11.281], [1.544, 7.074, 10.014], [3.004, 0.028, 11.478], [6.776, 1.038, 12.939], [2.99, 7.258, 16.661], [5.452, 5.758, 7.197], [5.671, 0.719, 11.814], [3.242, 7.932, 6.405], [4.287, 6.706, 6.59], [4.291, 0.18, 12.484], [4.372, 2.923, 6.599], [5.309, 5.519, 8.803], [0.76, 1.987, 11.864], [9.136, 7.206, 12.707], [6.598, 3.862, 18.737], [9.237, 7.04, 18.191], [2.704, 3.465, 22.425], [4.455, 4.879, 22.911], [6.288, 5.805, 19.717], [9.619, 3.866, 20.357], [4.454, 10.127, 22.924], [6.209, 5.991, 22.63], [6.359, 9.273, 19.981], [9.703, 3.462, 22.429], [0.954, 4.877, 22.911], [1.716, 8.13, 20.328], [2.654, 1.136, 17.921], [2.704, 0.739, 22.628], [9.689, 0.553, 20.182], [4.453, 8.753, 24.396], [3.927, 0.534, 19.352], [7.95, 3.504, 24.383], [6.308, 2.709, 20.361], [9.215, 4.906, 18.712], [9.705, 2.211, 24.013], [2.704, 8.713, 22.441], [4.451, 3.507, 24.382], [0.955, 10.125, 22.924], [0.958, 4.71, 20.809], [5.952, 0.957, 19.582], [2.669, 6.352, 19.199], [1.954, 5.638, 17.235], [4.944, 9.609, 18.244], [7.956, 4.877, 22.914], [0.954, 6.311, 24.442], [8.067, 10.029, 20.83], [4.455, 1.068, 24.441], [6.202, 3.467, 22.427], [6.202, 8.715, 22.441], [2.119, 3.813, 18.282], [7.738, 4.768, 20.853], [0.955, 1.067, 24.442], [0.957, 3.506, 24.381], [0.24, 6.356, 17.036], [2.705, 7.458, 24.02], [4.687, 4.9, 20.726], [7.96, 6.311, 24.444], [9.704, 0.734, 22.633], [6.206, 0.74, 22.63], [2.704, 9.002, 18.932], [10.188, 3.576, 16.648], [10.246, 0.312, 18.172], [0.876, 10.041, 20.776], [9.706, 5.989, 22.626], [9.703, 8.711, 22.439], [4.454, 6.312, 24.44], [8.189, 3.761, 17.278], [7.953, 10.125, 22.926], [6.205, 2.215, 24.011], [7.542, 7.368, 19.45], [2.842, 4.194, 20.151], [9.339, 2.536, 14.241], [1.259, 1.872, 15.647], [2.705, 2.216, 24.01], [4.478, 9.899, 20.885], [2.703, 5.992, 22.626], [5.084, 7.53, 19.807], [8.315, 2.193, 20.454], [0.994, 2.059, 17.695], [7.955, 1.066, 24.446], [9.706, 7.458, 24.02], [0.955, 8.753, 24.396], [6.206, 7.46, 24.022], [7.616, 5.97, 16.922], [7.95, 8.751, 24.397], [8.277, 1.829, 17.476], [8.644, 10.414, 17.111], [2.631, 4.793, 11.416], [7.106, 3.574, 15.587], [7.465, 9.852, 18.325], [5.602, 7.891, 16.577], [4.228, 2.445, 15.906], [3.993, 2.497, 20.055], [10.189, 5.219, 14.245], [5.142, 5.869, 17.864], [0.577, 3.491, 14.884], [8.362, 0.21, 15.211], [9.755, 1.459, 11.926], [0.25, 2.301, 19.677], [4.151, 7.845, 18.104], [0.54, 8.122, 14.938], [2.065, 4.537, 15.497], [9.252, 8.599, 16.91], [8.595, 1.007, 13.513], [4.23, 7.873, 14.041], [10.532, 7.637, 19.571]]}, "run_times": ["melt and quench of 2 cells with the learned potential PET-MAD, 64 runs (164 atoms): 2,657 to 6,683 s each on 4 vCPUs (AMD EPYC, Intel Xeon).", "r²SCAN relaxation, 128 runs (164 atoms): 102 to 1,099 s each on 16 vCPUs (AMD EPYC, Intel Xeon).", "HSE06 single point, 4 runs (164 atoms): 450 to 1,037 s each on 16 vCPUs (AMD EPYC, Intel Xeon)."]}